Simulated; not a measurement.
{"material": "amorphous Ti₈₃Nb₁₇ oxide", "family": "optical oxide films and glasses", "design": {"base": "Ti", "second": "Nb", "second_percent": 17, "third": null, "third_percent": 0, "fourth": null, "fourth_percent": 0}, "nominal_atomic_percent": {"Nb": 5.51, "O": 67.59, "Ti": 26.9}, "method": "The learned potential PET-MAD-S 1.6 cooled 6 melts of about 101 atoms (starting temperature 2800 to 3200 K) at 61 to 70 K/ps, with its pressure corrected to DFT's, to 45% of their starting temperature, and then to 300 K in a few ps. r²SCAN+rVV10 then relaxed each glass's atoms and volume at 0 K. Springs kept the hot anions from pairing. So fast a quench leaves more disorder than a real glass has, and the composition may really crystallise or unmix. VASP then calculated the cells in r²SCAN+rVV10 at one k-point, without spin. A cell counts as relaxed if no force is over 0.15 eV/Å. A learned potential proposes how the ions follow a strain or a field, and directions in which it slides are pinned. That can leave one cell's modulus a fifth too high. The moduli are Voigt's averages, an upper bound. Neighbours are counted within 1.32 times the cation's usual distance to its three nearest anions, and their means are over the cations. The mean bond length averages each kind of bond's median. The formation energy is from the elements' crystals and molecules, whose runs had their own cutoff and k-meshes, with no correction. The electrons' responses are plain r²SCAN's. The spectrum is of independent electrons on a finer mesh, with the empty bands raised by HSE06's shift. Tauc's line is fitted where α is 30,000 to 200,000 per cm, and no gap is given where it ends well below the cells' lowest transitions. The index is at 633 nm, from ε∞ in a finite field, with that spectrum's dispersion.", "check_against_measurements": {"summary": "Against measurements on dense films and bulk glasses of oxides and oxynitrides, this method's mean error, and its root-mean-square error in a change, were: density 1% low and 5% (45 cases); Young's modulus 18% low and 21% (29 cases); index 1% high and 3% (34 cases); dielectric constant κ 3% low and 37% (76 cases); Tauc gap 13% low and 23% (31 cases, and 1 with no value). Over amorphous materials of all sorts, they were 1% high and 2% for 50 bond lengths, and 1% high and 13% for 53 coordination numbers. No formation energy or thermal conductivity was compared.", "properties": {"density": {"bar": "met", "least_change_taken_as_resolved": "12%"}, "Young's modulus": {"bar": "missed, with an error in a change of 21% (23% among films), against a bar of 11% and 64% for predicting no change", "least_change_taken_as_resolved": "26%"}, "refractive index": {"bar": "missed, with an error in a change of 4.1% among films, against a bar of 3.5% and 19% for predicting no change", "least_change_taken_as_resolved": "7%"}, "dielectric constant κ": {"bar": "missed, with an error in a change of 37% (45% among films), against a bar of 15% and 90% for predicting no change", "least_change_taken_as_resolved": "57%"}, "Tauc gap": {"bar": "missed, with an error in a change of 23%, against a bar of 9% and 39% for predicting no change", "least_change_taken_as_resolved": "26%"}, "mean bond length": {"bar": "missed, with an error in a change of 2.7% among films, against a bar of 2% and 22% for predicting no change", "least_change_taken_as_resolved": "4%"}, "mean coordination number": {"bar": "missed, with an error in a change of 13% (15% among films), against a bar of 10% and 69% for predicting no change", "least_change_taken_as_resolved": "17%"}}}, "density_g_per_cm3": {"mean": 4.114, "standard_error": 0.06, "cells": 6}, "youngs_modulus_gpa": {"mean": 121.229, "standard_error": 3.475, "cells": 6}, "refractive_index": {"mean": 2.424, "standard_error": 0.023, "cells": 4}, "static_dielectric_constant": {"mean": 31.736, "standard_error": 1.955, "cells": 4}, "tauc_gap_ev": {"mean": 3.992, "standard_error": 0.025, "cells": 4}, "mean_coordination": {"mean": 5.699, "standard_error": 0.075, "cells": 6}, "mean_bond_length_angstrom": {"mean": 1.947, "standard_error": 0.007, "cells": 6}, "formation_energy_ev_per_atom": {"mean": -3.205, "standard_error": 0.007, "cells": 6}, "reuss_lower_bound_on_youngs_modulus_gpa": 106.429, "neighbours": {"Nb": {"O": {"number": 6.029, "median_distance_angstrom": 1.988}}, "O": {"Nb": {"number": 0.501, "median_distance_angstrom": 1.988}, "Ti": {"number": 2.23, "median_distance_angstrom": 1.937}}, "Ti": {"O": {"number": 5.63, "median_distance_angstrom": 1.937}}}, "spectrum": {"note": "Near and below the gap it includes the defect states that so fast a quench leaves.", "photon_energy_ev": [3.0, 3.5, 4.0, 4.5, 5.0, 5.5, 6.0, 6.5, 7.0], "epsilon_2": [0.0, 0.0, 0.077, 1.546, 5.18, 7.289, 7.601, 6.899, 6.227]}, "notes_on_the_results": {"remarks": ["HSE06's highest filled and lowest empty levels at Γ, which may be a defect's, lie 3.93, 3.83, 4.04, 4.19 eV apart in the cells. It puts the six levels on each side of the gap 1.16 eV further apart, on average, than r²SCAN does.", "Tauc's line is fitted to the cells' mean r²SCAN spectrum of independent electrons, raised by that much, where α is 30,000 to 200,000 cm⁻¹. α first reaches 10,000 cm⁻¹ at 4.10 eV and 100,000 cm⁻¹ at 4.50 eV.", "The cells' own indices are 2.453, 2.357, 2.427, 2.458, and those cells' mean density is 4.129 g/cm³."]}, "run_times": ["melt and quench on the learned potential PET-MAD-S 1.6 (with VASP's single points, to correct its pressure), 6 runs (98 to 102 atoms): 7,052 to 11,091 s each on 4 vCPUs (AMD EPYC).", "r²SCAN+rVV10 relaxation in VASP, 6 runs (98 to 102 atoms): 688 to 1,070 s each on 16 vCPUs (AMD EPYC, Intel Xeon).", "r²SCAN response to a field in VASP, 4 runs (98 to 102 atoms): 1,358 to 2,950 s each on 16 vCPUs (AMD EPYC, Intel Xeon).", "r²SCAN+rVV10 force constants in VASP, 4 runs (98 to 102 atoms): 827 to 2,425 s each on 16 vCPUs (AMD EPYC).", "r²SCAN+rVV10 elastic constants in VASP, 6 runs (98 to 102 atoms): 1,612 to 3,841 s each on 16 vCPUs (AMD EPYC, Intel Xeon).", "HSE06 levels in VASP, 4 runs (98 to 102 atoms): 274 to 388 s each on 16 vCPUs (AMD EPYC, Intel Xeon).", "r²SCAN optical spectrum in VASP, 4 runs (98 to 102 atoms): 700 to 956 s each on 16 vCPUs (AMD EPYC, Intel Xeon)."]}